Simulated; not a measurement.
{"formula": "Zn5SeS4", "space_group": "I-4m2", "property": "phonon spectrum", "method": {"name": "harmonic phonons by finite displacements in r²SCAN", "program": "The DFT code for the forces and phonopy 4.13 for the dynamical matrices, with our own scripts for the force constants, their interpolation and the sums", "known_error": "In our tests of r²SCAN on insulators without moments, the highest optical frequency at Γ, without any longitudinal shift, was typically 1.3% from the measured one (91 crystals) and the entropy at 298 K 1.2% (62), with nine in ten within about 6 and 4%, but one soft polar mode was 30% too low. Those tests had phonopy's usual interpolation, and not this one, which hasn't been tested against measurement. It's least sure for the softest sound waves, which it can make too stiff or too soft, and so for the displacements, above all in layers, chains or molecules."}, "notes": ["The force constants are from frozen waves at 4 distinct wavevectors, on a superlattice that is at least 7 Å across.", "The LO–TO splitting is from Born charges and ε∞ found by perturbation theory with r²SCAN.", "The optical frequencies at Γ are without the shift of the longitudinal modes.", "On a superlattice under 10 Å across the displacements may be off by 5% or more, since it has few of the long waves on which they rest.", "The sums over the modes are given whether or not the crystal survives to each temperature, and leave out anharmonicity and thermal expansion.", "An instability between the calculated wavevectors could be missed, as could a weak one to a uniform strain.", "The Debye temperature is that of a Debye spectrum with the same mean frequency, and can lie far from the usual one, which rests on the sound waves.", "Wavevectors q are in the reciprocal axes of the conventional cell.", "The remaining notes are on the crystal's structure and ground state.", "The gap in r²SCAN is typically 20 to 30% too narrow, by our tests."], "structure": {"cell": {"a": 3.851, "c": 27.201}, "sites": [["Zn", "2a", 0, 0, 0], ["Zn", "4e", 0, 0, 0.1957], ["Zn", "4e", 0, 0, 0.4022], ["Se", "2c", 0, 0.5, 0.25], ["S", "4f", 0, 0.5, 0.0489], ["S", "4f", 0, 0.5, 0.6468]], "relaxed_in": "r²SCAN", "starting_structure": "a calculated one from the Materials Project"}, "values": {"has_imaginary_modes": false, "highest_frequency_cm-1": 335, "optical_frequencies_at_gamma_cm-1": [62, 62, 68, 68, 85, 85, 92, 92, 109, 118, 191, 198, 216, 216, 235, 273, 273, 282, 282, 283, 294, 294, 304, 304, 324, 329, 333], "highest_longitudinal_frequency_at_gamma_cm-1": 335, "frequencies_at_zone_boundary_cm-1": {"q = (0, 0, 1)": [37, 37, 39, 39, 56, 62, 76, 76, 85, 85, 92, 92, 155, 165, 209, 216, 216, 247, 273, 273, 282, 282, 294, 294, 304, 304, 324, 329, 332, 335], "q = (1/2, 0, 1/2)": [59, 67, 70, 76, 78, 78, 79, 85, 101, 104, 166, 170, 181, 186, 193, 215, 222, 232, 284, 284, 286, 287, 287, 290, 297, 303, 324, 331, 333, 333], "q = (1/2, 1/2, 0)": [84, 84, 86, 94, 97, 100, 101, 102, 113, 115, 191, 192, 202, 204, 210, 217, 217, 224, 300, 301, 301, 304, 305, 306, 307, 313, 313, 325, 328, 329]}, "dispersion_cm-1": {"(ζ, 0, 0)": {"ζ = 0": [0, 0, 0, 62, 62, 68, 68, 85, 85, 92, 92, 109, 118, 191, 198, 216, 222, 235, 273, 282, 282, 283, 293, 294, 304, 304, 324, 329, 332, 333], "ζ = 1/2*": [59, 70, 70, 73, 76, 78, 79, 91, 96, 106, 165, 173, 177, 189, 191, 215, 222, 232, 284, 284, 287, 287, 287, 289, 297, 303, 323, 331, 333, 333], "ζ = 1": [37, 37, 39, 39, 56, 62, 76, 76, 85, 85, 92, 92, 155, 165, 209, 216, 216, 247, 273, 273, 282, 282, 294, 294, 304, 304, 324, 329, 332, 335]}, "(ζ, ζ, 0)": {"ζ = 0": [0, 0, 0, 62, 62, 68, 68, 85, 85, 92, 92, 109, 118, 191, 198, 216, 222, 235, 273, 282, 282, 283, 293, 294, 304, 304, 324, 329, 332, 333], "ζ = 1/4*": [64, 64, 69, 74, 89, 91, 107, 111, 120, 122, 139, 155, 161, 186, 188, 220, 221, 229, 280, 287, 294, 297, 297, 301, 303, 309, 312, 323, 324, 331], "ζ = 1/2": [84, 84, 86, 94, 97, 100, 101, 102, 113, 115, 191, 192, 202, 204, 210, 217, 217, 224, 300, 301, 301, 304, 305, 306, 307, 313, 313, 325, 328, 329]}, "(0, 0, ζ)": {"ζ = 0": [0, 0, 0, 62, 62, 68, 68, 85, 85, 92, 92, 109, 118, 192, 198, 216, 216, 248, 273, 273, 282, 282, 294, 294, 304, 304, 324, 328, 333, 335], "ζ = 1/2*": [20, 20, 30, 53, 53, 73, 73, 85, 85, 87, 92, 92, 138, 180, 206, 216, 216, 247, 273, 273, 282, 282, 294, 294, 304, 304, 324, 329, 333, 335], "ζ = 1": [37, 37, 39, 39, 56, 62, 76, 76, 85, 85, 92, 92, 155, 165, 209, 216, 216, 247, 273, 273, 282, 282, 294, 294, 304, 304, 324, 329, 332, 335]}}, "density_of_states": {"bin_width_cm-1": 20, "percent_of_modes": [0, 1, 3, 10, 12, 8, 2, 2, 4, 8, 4, 7, 0, 2, 17, 10, 11]}, "mean_frequency_cm-1": 201, "mean_frequency_by_element_cm-1": {"Zn": 151, "Se": 168, "S": 273}, "debye_temperature_of_the_mean_frequency_K": 386, "widest_gap_cm-1": 24, "branch_groups": [{"branches": 18, "range_cm-1": [0, 248], "kinetic_energy_percent": {"Zn": 73, "Se": 16, "S": 11}}, {"branches": 12, "range_cm-1": [272, 335], "kinetic_energy_percent": {"S": 84, "Zn": 16}}], "zero_point_energy_meV_per_atom": 37.4, "vibrational_free_energy_meV_per_atom": {"50 K": 37, "100 K": 33, "200 K": 17, "298 K": -10, "600 K": -135, "1000 K": -358}, "vibrational_entropy_J_per_K_mol_atoms": {"50 K": 3.3, "100 K": 10.0, "200 K": 21.9, "298 K": 30.6, "600 K": 47.2, "1000 K": 59.7}, "isochoric_heat_capacity_J_per_K_mol_atoms": {"50 K": 6.3, "100 K": 13.5, "200 K": 20.5, "298 K": 22.7, "600 K": 24.4, "1000 K": 24.7}, "isochoric_specific_heat_at_298_K_J_per_g_K": 0.426, "mean_on_site_force_constant_N_per_m": {"Zn": 110, "Se": 155, "S": 152}, "rms_displacement_along_one_axis_at_298_K_Å": {"Zn": 0.105, "Se": 0.094, "S": 0.092}, "rms_displacement_along_one_axis_at_0_K_Å": {"Zn": 0.047, "Se": 0.041, "S": 0.049}, "rms_displacement_by_axis_at_298_K_Å": {"Zn": {"c": 0.107, "perpendicular to c": 0.104}, "Se": {"c": 0.094, "perpendicular to c": 0.094}, "S": {"c": 0.094, "perpendicular to c": 0.091}}}, "ground_state": {"method": "r²SCAN", "program": "dft", "energy_above_hull_meV_per_atom": 6, "magnetic_order": "none"}, "notes_on_the_results": {"notes": ["For the interpolation, each force constant, apart from the dipoles' part, which is summed by Ewald's method, is shared among its pair's periodic images, with weights that fall as the seventh power of their distance, and the shares are then adjusted to meet Born and Huang's conditions of rotational invariance and zero stress. That leaves the modes at the superlattice's own wavevectors as they were calculated.", "The zone's boundary is listed only where a wave doubles the cell. The softest mode there has 58% of its kinetic energy on Zn, 27% on Se and 15% on S, and moves the atoms mostly perpendicular to c. Se moves furthest.", "The dispersion's lines are in the reciprocal axes of the conventional cell, and run from Γ up to the wave that doubles the primitive cell. A point with * is interpolated, which is least sure for the lowest branches, and can make a real mode imaginary, or an imaginary one real. At ζ = 0 the longitudinal modes have their shift for that direction. On a superlattice under 10 Å across, a low mode with * can be off by half or more, as one was in our test of HfVGe."]}, "run_times": {"this_property": ["r²SCAN single point (10 atoms, 200 k-points): 27 s on 4 vCPUs (AMD EPYC).", "r²SCAN single point, 47 runs: from 11 s (10 atoms, 200 k-points) to 31 s (20 atoms, 100 k-points) on 16 vCPUs (AMD EPYC), summing to 18 min.", "r²SCAN DFPT permittivity and Born charges with their ground state (10 atoms, 81 k-points, further k-points of its own for the field's response): 19 s on 16 vCPUs (AMD EPYC).", "phonopy, phonon spectrum and thermal properties from given force constants (10 atoms): 3 s on 4 vCPUs (AMD EPYC).", "phonopy, phonon spectrum and thermal properties from given force constants (10 atoms): 14 s on 1 vCPU (Intel Xeon).", "phonopy, phonon density of states from given force constants (10 atoms): 5 s on 1 vCPU (Intel Xeon).", "phonopy, phonon dispersion from given force constants (10 atoms): 1 s on 1 vCPU (Intel Xeon).", "Together these used 4.8 vCPU-hours."]}}